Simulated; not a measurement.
{"formula": "Sr6Nb2O11", "space_group": "P1", "property": "piezoelectric response", "method": {"name": "r²SCAN, from the Berry phases and stresses of strained cells, the Born charges and the vibrations at Γ, at 0 K", "program": "dft", "known_error": "In our tests of r²SCAN on three crystals like wurtzite, d₃₃ was 2 to 20% from the measured one, and a soft crystal's coefficients, or those whose electrons' and atoms' parts largely cancel, can be much further off."}, "notes": ["The coefficients are the independent ones of one domain, in Voigt's notation, with x along a and y in the plane of a and b. e is for a held strain, and d for a free crystal. Both change sign in the inverted crystal.", "The remaining notes are on the crystal's structure and ground state.", "In a wide-gap oxide of Ti, V, Nb, Ta, Mo or W, the gap in r²SCAN is typically 0 to 15% below the measured edge of absorption, by our tests."], "values": {"largest_longitudinal_e_C_per_m2": 0.18, "largest_longitudinal_d_pC_per_N": 2.0, "largest_shear_d_pC_per_N": 4.3, "size_of_hydrostatic_d_pC_per_N": 0.2, "largest_longitudinal_g_mV_m_per_N": 13.4, "largest_thickness_coupling_k2_percent": 0.1, "largest_shear_thickness_coupling_k2_percent": 0.5, "largest_clamped_film_e31f_C_per_m2": 0.23, "largest_harvesting_figure_GPa": 0.34, "e_C_per_m2": {"e11": -0.14, "e12": 0.12, "e13": 0.07, "e14": 0.01, "e15": -0.02, "e16": -0.11, "e21": 0.05, "e22": -0.17, "e23": 0.09, "e24": -0.02, "e25": -0.09, "e26": -0.03, "e31": -0.02, "e32": 0.03, "e33": -0.03, "e34": 0.02, "e35": 0.04, "e36": -0.03}, "d_pC_per_N": {"d11": -1.6, "d12": 1.4, "d13": 0.4, "d14": 0.1, "d15": -0.5, "d16": -2.5, "d21": 0.8, "d22": -1.6, "d23": 0.7, "d24": 0.0, "d25": -1.8, "d26": -0.6, "d31": -0.2, "d32": 0.3, "d33": -0.2, "d34": 0.3, "d35": 0.9, "d36": -0.6}}, "structure": {"cell": {"a": 5.952, "b": 5.962, "c": 19.284, "alpha": 81.7, "beta": 82.42, "gamma": 60.09}, "sites": [["Sr", "1a", 0, 0, 0], ["Sr", "1a", 0.0257, 0.081, 0.8166], ["Sr", "1a", 0.177, 0.2625, 0.402], ["Sr", "1a", 0.2273, 0.3586, 0.2186], ["Sr", "1a", 0.3091, 0.3161, 0.0301], ["Sr", "1a", 0.3882, 0.4441, 0.689], ["Sr", "1a", 0.4734, 0.5877, 0.5004], ["Sr", "1a", 0.5252, 0.6342, 0.3178], ["Sr", "1a", 0.6641, 0.7178, 0.9011], ["Sr", "1a", 0.6924, 0.7954, 0.7183], ["Sr", "1a", 0.8271, 0.8905, 0.5292], ["Sr", "1a", 0.8774, 0.0428, 0.1888], ["Nb", "1a", 0.0281, 0.2454, 0.6093], ["Nb", "1a", 0.342, 0.3997, 0.8596], ["Nb", "1a", 0.6742, 0.6796, 0.1093], ["Nb", "1a", 0.8483, 0.9568, 0.359], ["O", "1a", 0.0065, 0.6797, 0.1093], ["O", "1a", 0.0528, 0.5182, 0.7954], ["O", "1a", 0.0836, 0.0691, 0.2964], ["O", "1a", 0.0968, 0.6719, 0.9236], ["O", "1a", 0.1479, 0.7031, 0.4167], ["O", "1a", 0.1601, 0.0632, 0.529], ["O", "1a", 0.1831, 0.4761, 0.5817], ["O", "1a", 0.2153, 0.1081, 0.6901], ["O", "1a", 0.2337, 0.1548, 0.9126], ["O", "1a", 0.4443, 0.6453, 0.802], ["O", "1a", 0.4863, 0.8041, 0.0288], ["O", "1a", 0.5194, 0.0392, 0.1369], ["O", "1a", 0.5411, 0.5553, 0.1898], ["O", "1a", 0.5443, 0.2005, 0.3047], ["O", "1a", 0.5903, 0.1199, 0.7984], ["O", "1a", 0.6244, 0.8425, 0.422], ["O", "1a", 0.6283, 0.2911, 0.9244], ["O", "1a", 0.6967, 0.5777, 0.6097], ["O", "1a", 0.7522, 0.2404, 0.4214], ["O", "1a", 0.7976, 0.0904, 0.6361], ["O", "1a", 0.9023, 0.32, 0.0817], ["O", "1a", 0.9294, 0.6883, 0.2941]], "relaxed_in": "r²SCAN", "starting_structure": "a calculated one from the Alexandria database"}, "ground_state": {"method": "r²SCAN", "program": "dft", "energy_above_hull_meV_per_atom": 0, "magnetic_order": "none"}, "notes_on_the_results": {"notes": ["Elastic constants, with the atoms free and no field: C₁₁ = 152, C₁₂ = 67.3, C₁₃ = 62.0, C₂₂ = 160, C₂₃ = 62.7, C₃₃ = 204, C₄₄ = 51.0, C₅₅ = 46.0 and C₆₆ = 44.5 GPa, among others.", "The longitudinal e is largest in size along (x, y, z) = (0.92, 0.37, 0.14), at −0.18 C/m². Of that, −0.06 comes from the electrons with the atoms held, and −0.12 from the atoms' shifts, to which the vibration at 116 cm⁻¹ (65% Sr, 21% O and 14% Nb, by kinetic energy) gives −0.09.", "A plate's most nearly longitudinal thickness vibration has a coupling k² of up to 0.1%, with the plate's normal along (x, y, z) = (0.95, 0.29, 0.13). Along it, the static permittivity with the cell held is 16.5, and the stiffness against stretching is 158 GPa. A shear thickness vibration's k² is up to 0.5%, with the normal along (x, y, z) = (0.87, −0.48, 0.11). Its motion is along (x, y, z) = (0.48, 0.86, −0.18), with an e of 0.18 C/m² in size and a stiffness at zero field of 42.8 GPa. The static permittivity along that normal is 16.0.", "In a film that its substrate holds in the plane, the transverse coefficient e₃₁,f, which is the charge on its faces for a stretch in the plane, is up to 0.23 C/m² in size, with the film's normal along (x, y, z) = (−0.28, 0.94, −0.19). With that normal, e₃₁,f is +0.23 C/m² for a stretch along (x, y, z) = (0.75, 0.09, −0.66), against +0.04 for one across that. Of the +0.23, +0.07 comes from the electrons with the atoms held, and +0.16 from the atoms' shifts, to which the vibration at 180 cm⁻¹ (51% Sr, 38% O and 12% Nb, by kinetic energy) gives +0.09. The harvesting figure e₃₁,f²/ε is up to 0.34 GPa, with the normal along (x, y, z) = (−0.34, 0.91, −0.23), where the film's relative permittivity is 17.5.", "In size, the largest longitudinal d is 2.0 pC/N, along (x, y, z) = (0.94, 0.30, 0.14). The largest voltage coefficient g of a plate with electrodes on its faces, which is d over the free crystal's permittivity, both along its normal, is 13.4 mV m/N, along (x, y, z) = (0.96, 0.26, 0.14). The largest shear coefficient of any cut is 4.3 pC/N in size, with the field along (x, y, z) = (−0.86, 0.51, −0.05), and the shear in a plane that contains the field. The hydrostatic coefficient, which is the polarisation that an equal pressure on all sides gives, is 0.2 pC/N in size."]}, "run_times": {"this_property": ["r²SCAN DFPT Γ-point phonons, permittivity and Born charges with their ground state (38 atoms, 16 k-points, further k-points of its own for the field's response): 7.5 min on 16 vCPUs (Intel Xeon).", "r²SCAN single point with Berry-phase polarisation, 13 runs (38 atoms, 50 k-points): 20 to 90 s each on 16 vCPUs, summing to 11 min.", "Together these used 5.0 vCPU-hours."]}}